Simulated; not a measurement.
{"formula": "KLu(SeO4)2", "space_group": "R-3", "property": "relaxed structure and formation energy", "method": {"name": "r²SCAN", "program": "dft", "known_error": "On oxides and halides in our tests, it missed measured formation enthalpies by 0.07 eV per atom and volumes by 1% on average. Its competing phases and elements may have used any of our builds. Put on one zero, their energies agreed within 0.13 meV per atom in nine of ten, but about one magnetic run in fifty ended in another state."}, "notes": ["The hull is built from a list of measured and predicted phases of these elements, in the same method. Most of those were relaxed by a learned potential and then loosely by DFT, which in a few left the potential's cell as it was.", "A label such as O1 counts that element's sites, in the structure's order.", "The formation energy is relative to bcc K, hcp Lu (ferromagnetic in r²SCAN, unlike the real metal; the moments lower that metal by about 25 meV per Lu atom), trigonal Se and O₂ molecules.", "The gap in r²SCAN is typically 20 to 30% too narrow, by our tests."], "structure": {"cell": {"a": 5.22, "c": 23.425}, "sites": [["K", "3a", 0, 0, 0], ["Lu", "3b", 0, 0, 0.5], ["Se", "6c", 0, 0, 0.2471], ["O", "6c", 0, 0, 0.316], ["O", "18f", 0.0283, 0.3784, 0.8891]], "relaxed_in": "r²SCAN", "before_relaxation": {"source": "a calculated one, made by putting other elements into a structure from the Materials Project or the Crystallography Open Database and relaxing it with the learned potential PET-OMat", "space_group": "R-3", "cell": {"a": 5.28, "c": 25.739}, "sites": [["K", "3a", 0, 0, 0], ["Lu", "3b", 0, 0, 0.5], ["Se", "6c", 0, 0, 0.2407], ["O", "6c", 0, 0, 0.3046], ["O", "18f", 0.022, 0.3826, 0.8848]]}}, "values": {"formation_energy_eV_per_atom": -1.667, "energy_above_hull_meV_per_atom": 5, "cohesive_energy_eV_per_atom": 4.41, "band_gap_eV": 4.69, "gap_is_direct": true, "least_direct_gap_eV": 4.69, "density_g_per_cm3": 4.51, "volume_Å3_per_atom": 15.36, "magnetic_order": "none", "dimensions_of_bonding": 3, "is_polar": false, "nearest_neighbours_Å": {"Se–O": 1.61, "Lu–O": 2.21, "K–O": 3.04}, "neighbours": {"K": "12 O (6 at 3.04 and 6 at 3.22 Å) [distorted KO₁₂ cuboctahedron]", "Lu": "6 O at 2.21 Å [LuO₆ octahedron]", "Se": "4 O (1 at 1.61 and 3 at 1.65 Å) [SeO₄ tetrahedron]", "O1": "1 Se at 1.61 Å and 3 K at 3.04 Å", "O2": "1 Se at 1.65 Å, 1 Lu at 2.21 Å and 1 K at 3.22 Å"}, "lowest_mixture_of_other_formulas": [{"formula": "Lu2(SeO4)3", "space_group": "R-3c", "share_of_atoms": 0.708, "formation_energy_eV_per_atom": -1.696, "structure_is_by_analogy": true}, {"formula": "K2SeO4", "space_group": "Pnma", "share_of_atoms": 0.292, "formation_energy_eV_per_atom": -1.55, "structure_is_from": "the Materials Project"}], "energy_above_that_mixture_meV_per_atom": -14}, "notes_on_the_results": {"notes": ["DFT reaches this structure both by itself and after a learned potential has taken the relaxation's first steps. No distortion of lower symmetry was looked for, except any that an order of spins or orbitals brings, so the crystal may be unstable against one.", "Through its 6 O, Lu shares corners with 6 Se. Through its 4 O, Se shares corners with 3 Lu. That count leaves out K.", "The crystal lies 5 meV per atom above another structure of this formula, one built by analogy with a form of KCeS₂O₈, in space group P-1. That structure has a formation energy of −1.672 eV per atom and 14.0 Å³ per atom, and is listed with 24 atoms in its primitive cell. On its own mesh of k-points, that structure's gap is 4.5 eV in r²SCAN.", "The relaxed crystal is itself among the listed phases, one from our own calculations.", "No moments survive from a start with parallel spins.", "The band gap is direct, at Γ."]}, "run_times": {"relaxation_and_ground_state": ["r²SCAN single point, 3 runs (12 atoms): from 9 s (196 k-points) to 10 s (49 k-points, spin-polarised) on 4 vCPUs (Intel Xeon), summing to 29 s.", "r²SCAN relaxation, 3 runs (12 atoms): from 6 s (32 k-points, 2 steps) to 11 s (32 k-points, 8 steps) on 4 vCPUs (Intel Xeon), summing to 25 s.", "r²SCAN single point with band energies, 3 runs (12 atoms, 49 k-points): from 7 s (bands at 18 k-points) to 10 s (bands at 68 k-points) on 4 vCPUs (Intel Xeon), summing to 25 s.", "Together these used 5.3 vCPU-minutes."]}}